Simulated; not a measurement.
{"fragment": "H", "formula": "H", "covered_by": "F*, 4 in the cell, or 3.9 a nm²", "face": "Ir(111)", "about": "Part of a network of reactions for the thermal atomic layer deposition of Ir on itself. The slab was cut from the crystal at rev-vdW-DF2's lattice (a = 3.859 Å), and is 11.1 Å thick, with its lowest 67% of atoms held. In rev-vdW-DF2's tests of this slab with Cl, CO and an adatom, a finer k-mesh than the energies' moved an energy of adsorption by up to 0.02 eV (1.0%), a wider cell (where the site was the same) by 0.05 eV (2.3%), and more held layers by 0.06 eV (2.9%), where the percentages are of those energies' mean size.", "method": "Plane-wave PAW DFT in our DFT code. rev-vdW-DF2 made the structures and vibrations, from starts that learned potentials proposed, and r²SCAN+rVV10, optB88-vdW and RPBE are single points on those structures. optB88-vdW is close kin to rev-vdW-DF2, so their agreement shows little. RPBE has no dispersion, so it binds large fragments too weakly, to the slab and to each other. A star marks what is adsorbed. Energies are electronic, with no zero-point energy unless they say so. PET-MAD ran with D3 dispersion. The slab is Ir96, with its lowest 64 atoms held, in a cell of 1.03 nm² by 27.5 Å, with a dipole correction. Its k-mesh is 2×2 shifted for structures and 3×3 shifted for energies, which are extrapolated from a Gaussian smearing of 0.2 eV. Each energy had a search for lower electronic states. rev-vdW-DF2's also tested for a magnet, and the other methods have spin only where it found one. In a bond or a structure the slab's atoms are marked (s) and the layer's (l), and z is from the slab's highest atom under the layer alone. Atoms count as bonded within 1.22 times the sum of their covalent radii plus 0.1 Å, and hollows of different stacking aren't told apart. Wavenumbers are with the slab held still, so by the reduced mass the stretch of a bond to one of its atoms is too low, by up to about half where that atom is much the lighter. The layer is held still too, so the stretch of a heavy atom's bond to one of its light atoms can be several times too low. The layer's copies are spectators, and whatever the equation names is added to them. Every structure has that same count, which stay whole on the slab but are arranged anew, and its energy is taken against the layer alone, as its own search arranged it, which needn't be the lowest way. What is added can squeeze the spectators into the rest of a small cell, which can cost more than on a wide face at this coverage. Only a metal atom that is added, bare or in a complex, may bond to spectators, and not if one of its ligands is their like. Any other bond to one counts as another species, and so as another step. Whether such a layer would form, or last at a process's temperature, isn't tested here.", "the_layer_alone_in_rev-vdW-DF2": {"copies_by_their_bonds": {"F to 1 Ir": 4}}, "known_errors": ["Against 9 binding energies of H, O and small molecules on Ru, Rh and Ir, derived from measurements, the mean absolute error was 0.33 eV (29% of the mean size) in rev-vdW-DF2, 0.49 (43%) in r²SCAN+rVV10, 0.33 (29%) in optB88-vdW and 0.29 (25%) in RPBE. In rev-vdW-DF2, all of them were too strong. RPBE's error is mostly that of NH₃ and two alkanes, which it binds too weakly or not at all. In rev-vdW-DF2, 7 differences between them of over 0.2 eV (0.61 on average) were 25% off, and 100% had the right sign. So rev-vdW-DF2 missed our pass mark (0.2 eV and 25%, with differences under 50% off and 85% right in sign). Trends between faces are barely tested. No measured case had a halogen, a precursor or a large ligand, or was on Mo or a compound.", "That check is of clean faces. Among spectators only two values were checked, water's binding among O on Ru and CO's barrier to burning among O on Rh (with 0.44 of a layer, against the measured 0.5), and the mean absolute error was 0.18 eV (20% of the mean size) in rev-vdW-DF2, 0.33 (37%) in r²SCAN+rVV10, 0.18 (21%) in optB88-vdW and 0.27 (30%) in RPBE. These are too few for a pass.", "A lower arrangement may exist. A fragment that is no step's reactant has seldom had such a start.", "Of 161 random states and tops on covered faces, a search twice as long from another seed found one lower by over 0.1 eV for 29 (18%), by 1.12 eV at most, and only a higher one for 25. It found one for 1 of the 2 that had none.", "In 14 random cases with no spin in the narrower cells, VASP's r²SCAN+rVV10 gave the saddles' heights over their two ends within 0.008 eV of this program's on average (1.0% of their mean size), and 0.04 eV at worst."], "search": "The learned potential PET-MAD relaxed 56 starts, and then 32 changes to the lowest. Another learned potential relaxed the lowest again. DFT relaxed 5 of the proposed structures.", "reaction": "0.5 H2(g) → H*", "its_energy_eV": {"covered": {"rev-vdW-DF2": -0.49, "r²SCAN+rVV10": -0.6, "optB88-vdW": -0.46, "RPBE": -0.34, "range": "0.26 eV, 55% of their mean size (0.14 eV without RPBE)", "signs": "agree"}, "clean": {"rev-vdW-DF2": -0.5, "r²SCAN+rVV10": -0.62, "optB88-vdW": -0.47, "RPBE": -0.37}}, "rise_from_the_clean_face_eV": {"rev-vdW-DF2": 0.01, "r²SCAN+rVV10": 0.02, "optB88-vdW": 0.01, "RPBE": 0.04, "range": "0.03 eV, of values near zero (0.01 eV without RPBE)", "signs": "too near zero to tell"}, "in_rev-vdW-DF2": {"bonded": "H to 1 Ir", "bonded_on_the_clean_face": "H to 1 Ir", "bonds_to_the_slab_Å": {"H1–Ir(s)": [1.6]}, "bader_charge_e": -0.01, "work_function_eV": {"the_layer_alone": 6.85, "with_it": 6.83}, "wavenumbers_cm-1": "406 436 2133", "to_the_nearest_spectators_Å": ["H1–F(l) 2.75", "H1–F(l) 2.82", "H1–F(l) 4.83"], "structure_Å": "H1 0.00 0.00 1.59; Ir(s) -0.01 -0.05 -0.01; F(l) 1.45 2.31 1.92; F(l) -1.52 2.35 1.93; F(l) -0.07 4.82 1.92"}, "run_times": ["a search for a fragment's layers with the learned potential PET-MAD (118 atoms): 2,085 s on 16 vCPUs (AMD EPYC).", "anneals by molecular dynamics, and relaxations with a learned potential, and not DFT (100 atoms): 118 s on one shared H100.", "relaxations with a learned potential, and not DFT, 2 runs (100 to 101 atoms): 1 s each on one shared H100.", "rev-vdW-DF2 relaxation of a slab in our DFT code, 9 runs (100 to 101 atoms): 71 to 176 s each on 16 vCPUs (AMD EPYC, Intel Xeon).", "rev-vdW-DF2 single point on a slab in our DFT code, with a search for lower electronic states, 3 runs (100 to 101 atoms): 67 to 519 s each on 16 vCPUs (AMD EPYC, Intel Xeon).", "a search for a fragment's poses with the learned potential PET-MAD (97 atoms): 74 s on 16 vCPUs (Intel Xeon).", "a search for a fragment's poses among spectators with the learned potential PET-MAD (101 atoms): 143 s on 16 vCPUs (Intel Xeon).", "r²SCAN+rVV10 single point on a slab in our DFT code, with a search for lower electronic states, 2 runs (100 to 101 atoms): 226 to 230 s each on 16 vCPUs (AMD EPYC).", "optB88-vdW single point on a slab in our DFT code, with a search for lower electronic states, 2 runs (100 to 101 atoms): 64 to 222 s each on 16 vCPUs (AMD EPYC, Intel Xeon).", "RPBE single point on a slab in our DFT code, with a search for lower electronic states, 2 runs (100 to 101 atoms): 48 to 224 s each on 16 vCPUs (AMD EPYC, Intel Xeon).", "rev-vdW-DF2 force constants of an adsorbate by finite differences in our DFT code (101 atoms): 623 s on 16 vCPUs (Intel Xeon)."]}